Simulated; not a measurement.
{"subject": "A step of wet etching: the Si–Ge bond of SiH(GeH₃)₂–GeH₃, attacked in water by HF₂⁻, with 3 further water molecules", "context": "The cluster is a free molecule that stands for one site of SiGe, with no lattice to hold it. The etchant is met in buffered and dilute HF. Clusters and etchants are crossed systematically, so this needn't be a workable etch, and one step's rate isn't a film's etch rate.", "cluster_smiles": "[GeH3][SiH:1]([GeH3])[GeH3:2]", "etchant_smiles": "[F-:3].F", "numbered_atoms": "1 is the centre, 2 leaves it, and 3 or an atom like it attacks. Protons on N, O, S and halogens are free to move, so the names are of the starting forms.", "total_charge": -1, "method": {"search": "A learned potential (OrbMol-v2), with a correction for the solvent that we fitted to DFT, searched at random for the complexes, intermediates and saddles, with protons passing directly or by way of the other molecules. It kept only paths on which the named etchant breaks the named bond, though a water may bind the centre too, and which leave the cluster's other bonds whole. So an attack by another of the molecules, on another bond or on a capping group may be faster. Most of that search ran on a quicker network that we taught to copy the potential, which then refined the lowest. All structures are closed shells, so no path by way of radicals, or of the solid's own electrons and holes, was searched.", "structures_and_vibrations": "B3LYP-D4 in PySCF, in a C-PCM continuum of water with SMD's radii (but at least 2 Å for metals), then converged the lowest candidates, followed each saddle downhill to both its ends by relaxations in short steps, and gave the vibrations, by differences of its forces. Its basis is def2-SVP on H to F, and def2-TZVP on heavier atoms without the main groups' f functions, with diffuse functions on N, chalcogens and halogens. Every structure, vibration and energy here is from DFT or beyond. ", "energies": "Final energies are single points by PySCF, in the def2-TZVPD basis with density fitting, in SMD's continuum of water at 25 °C, with SMD18's radii for Br and I and at least 2 Å for each metal. Elements past Kr have def2's scalar-relativistic core potentials, and there is no other relativity, no spin–orbit coupling and no counterpoise correction. The second continuum is C-PCM, with 1.2 times the van der Waals radii (1.32 Å for H, and at least 2.4 Å for metals) and no surface tensions. The values in a vacuum are on the same structures. There most ions with two or more negative charges don't bind their last electrons, which only the basis holds in. CCSD(T) is a composite estimate of its basis limit in a vacuum, with ωB97M-V's solvation energy added: Hartree–Fock in quadruple zeta, MP2's correlation extrapolated from triple and quadruple zeta (both by PySCF), and Psi4's DLPNO-CCSD(T) less its local MP2 in triple zeta, with its normal cut-offs, but for a tight one on pairs and looser ones on triples. The bases are jun-cc-pV(n+d)Z for H, B to F and Al to Cl, cc-pwCVnZ for the d block, and aug-cc-pwCVnZ less its highest diffuse shell for the heavier p block, with core potentials from Cu on. The d block's outer cores and the heavier p block's d shells are correlated, and other cores are frozen. On 14 small reactions of ours, the local approximation was 0.014 eV (0.6% of their mean size) from canonical CCSD(T) on average, and at most 0.04 eV (3%), and bound every complex a little too weakly.", "charges_and_bond_orders": "Charges, Wiberg's bond orders (both in intrinsic atomic orbitals) and frontier levels are ωB97M-V's in SMD. Atoms are numbered by their lines in that point's own structure, and angles are in degrees.", "free_energies": "A free energy adds to each method's energy the zero-point and thermal terms of a rigid rotor and harmonic oscillator, with Grimme's free-rotor entropy for soft modes, at 1 mol/L. Each state is the lowest arrangement that was found for it, with no symmetry number or entropy of conformers, so values are for one bond. Changes of conformer and of hydrogen bonds, the moves of protons away from an intermediate's centre or within the reactants' and products' complexes, and a metal's uptake of water are all taken to be fast.", "barriers_and_rates": "The barrier is the largest rise in free energy along the path, from the separate reactants, their complex, or any intermediate that is reached before that rise's top. B3LYP-D4, with estimated thermal terms, judges which minima off the path are so reached. But where such a minimum seemed deep enough to raise the barrier, and its way in lay within about 30 kJ/mol of that top, ωB97M-V at 25 °C settles it for all methods. Every method's barrier is along the path that is lowest by ωB97M-V, which needn't be its own lowest. Rates are Eyring's, with no tunnelling or recrossing. The continuum is that of pure water at 25 °C at every temperature, which is a rough stand-in for a hot or concentrated bath, and its own entropy is counted in the energy. Bringing molecules together costs a gas's entropy here, so a barrier from the separate reactants probably grows too fast with temperature, by roughly 15 kJ/mol in 100 K, and these rates give no reliable activation energy."}, "known_errors": "These calculations missed their check against measurements, in every method. On 31 measured rates of molecules in water, ωB97M-V's barriers are 13 kJ/mol (17%) off on average, which is over a hundredfold in rate. It orders 49 of 53 clearly different pairs of molecules' rates rightly, but its differences are about as far off as the measured ones are large. Against 19 etch rates of Si, Ge and their compounds, each taken as one site's barrier, it's 27 kJ/mol (30%) off, and orders only 16 of 21 clear pairs rightly, so it doesn't predict selectivities. Its 22 activation energies are 30 kJ/mol (51%) too low on average. No molecule tested an oxidation, fluoride's attack on Si, or any bond of Si or Ge but Si–O, and nothing tested HfO₂, ZrO₂, a low-k film or any III–V compound but AlN. For bonds of Ge, ωB97M-V rightly makes SiGe slower than Si in TMAH, but with a barrier 40 kJ/mol (46%) too high. That of Ge in H₂O₂ is 57 (83%) too high, which wrongly makes it slower than Si there, though it really etches far faster. In our own tests, three new searches in place of the one, with an earlier and less thorough way of following them up, moved 102 barriers by 4 kJ/mol (6%) on average, 13 of them by over 10, and by at most 26. Converging and vibrating the structures again in a triple-zeta basis on every atom moved 21 smaller cases' barriers by 1.2 kJ/mol (1.4%) on average, and by at most 4. The forces leave out the grid's response. Adding it, on a finer grid, moved 34 structures' free energies by 0.3 kJ/mol on average (0.4% of a typical barrier), and by at most 3.", "separate_reactants": {"about": "The zero of every level is the cluster alone at 1 mol/L, and the etchant together with its waters at 1 mol/L, each in the continuum. The etchant's waters are arranged as in a further search, for forms with fewer hydrogen bonds, whose softer vibrations lower the free energy. ", "cluster": {"centre": "Si2", "centre's_charge": 0.14, "centre's_neighbours": [{"atoms": "Si2–Ge4", "group": "GeH₃, which leaves", "length_ang": 2.39, "bond_order": 0.99, "charge": 0.24}, {"atoms": "Si2–Ge1", "group": "GeH₃", "length_ang": 2.39, "bond_order": 0.99, "charge": 0.24, "angle_from_the_leaving_atom": 110}, {"atoms": "Si2–Ge3", "group": "GeH₃", "length_ang": 2.391, "bond_order": 0.99, "charge": 0.24, "angle_from_the_leaving_atom": 110}, {"atoms": "Si2–H8", "group": "H", "length_ang": 1.49, "bond_order": 0.96, "charge": -0.1, "angle_from_the_leaving_atom": 109}], "highest_filled_eV": -9.488, "lowest_empty_eV": 1.269}, "etchant_with_its_waters": {"molecules": "HF₂⁻ + 3 H₂O", "highest_filled_eV": -11.33, "imaginary_modes_counted_as_real_per_cm": ["52i"]}}, "mechanism": "associative: the centre takes a new group, and the bond breaks afterwards", "lowest_path_found": [{"point": "the reactants' complex", "molecules": "Ge₃SiH₁₀ + HF₂⁻ + 3 H₂O", "free_energy_at_25_C_kJ_per_mol": {"ωB97M-V": 38.1, "PBE0-D3(BJ)": 35.8, "r²SCAN-D4": 34.4, "LC-ωPBE-D3(BJ)": 38.1, "ωB97M-V in C-PCM": 44.1}, "energy_without_thermal_terms_by_ωB97M-V_kJ_per_mol": -27.6, "centre": "Si2", "centre's_charge": 0.13, "centre's_neighbours": [{"atoms": "Si2–Ge4", "group": "GeH₃, which leaves", "length_ang": 2.389, "bond_order": 0.99, "charge": 0.24}, {"atoms": "Si2–Ge1", "group": "GeH₃", "length_ang": 2.39, "bond_order": 0.99, "charge": 0.24, "angle_from_the_leaving_atom": 109}, {"atoms": "Si2–Ge3", "group": "GeH₃", "length_ang": 2.388, "bond_order": 0.99, "charge": 0.25, "angle_from_the_leaving_atom": 110}, {"atoms": "Si2–H13", "group": "H", "length_ang": 1.485, "bond_order": 0.96, "charge": -0.1, "angle_from_the_leaving_atom": 109}]}, {"point": "saddle 1", "what": "Between the two ends of its descents, Si2–F5 forms, H20 moves from O7 to F6 and H21 moves from F5 to O7.", "unstable_mode_per_cm": "164i", "that_mode_mostly_changes": ["Si2–F5", "F6–H20", "F5–H21", "O7–H20"], "free_energy_at_25_C_kJ_per_mol": {"ωB97M-V": 82.4, "PBE0-D3(BJ)": 82.5, "r²SCAN-D4": 73.5, "LC-ωPBE-D3(BJ)": 89.3, "ωB97M-V in C-PCM": 78.9}, "energy_without_thermal_terms_by_ωB97M-V_kJ_per_mol": 11.7, "centre": "Si2", "centre's_charge": 0.35, "centre's_neighbours": [{"atoms": "Si2–Ge4", "group": "GeH₃, which leaves", "length_ang": 2.388, "bond_order": 0.98, "charge": 0.21}, {"atoms": "Si2–Ge1", "group": "GeH₃", "length_ang": 2.387, "bond_order": 0.98, "charge": 0.21, "angle_from_the_leaving_atom": 118}, {"atoms": "Si2–Ge3", "group": "GeH₃", "length_ang": 2.475, "bond_order": 0.85, "charge": 0.07, "angle_from_the_leaving_atom": 95}, {"atoms": "Si2–F5", "group": "F", "length_ang": 2.151, "bond_order": 0.17, "charge": -0.7, "hydrogen_bonds_accepted": 1, "angle_from_the_leaving_atom": 87}, {"atoms": "Si2–H13", "group": "H", "length_ang": 1.484, "bond_order": 0.93, "charge": -0.13, "angle_from_the_leaving_atom": 120}], "other_changing_bonds": [{"atoms": "F5–H21", "length_ang": 1.439, "bond_order": 0.2}, {"atoms": "F6–H20", "length_ang": 1.199, "bond_order": 0.36}, {"atoms": "O7–H20", "length_ang": 1.155, "bond_order": 0.48}, {"atoms": "O7–H21", "length_ang": 1.032, "bond_order": 0.64}]}, {"point": "intermediate 1", "what": "an adduct", "molecules": "Ge₃SiH₁₀F⁻ + HF + 3 H₂O", "free_energy_at_25_C_kJ_per_mol": {"ωB97M-V": 69.2, "PBE0-D3(BJ)": 71.3, "r²SCAN-D4": 63.0, "LC-ωPBE-D3(BJ)": 82.1, "ωB97M-V in C-PCM": 63.2}, "energy_without_thermal_terms_by_ωB97M-V_kJ_per_mol": -2.0, "centre": "Si2", "centre's_charge": 0.49, "centre's_neighbours": [{"atoms": "Si2–Ge4", "group": "GeH₃, which leaves", "length_ang": 2.394, "bond_order": 0.96, "charge": 0.18}, {"atoms": "Si2–Ge1", "group": "GeH₃", "length_ang": 2.394, "bond_order": 0.95, "charge": 0.18, "angle_from_the_leaving_atom": 118}, {"atoms": "Si2–Ge3", "group": "GeH₃", "length_ang": 2.554, "bond_order": 0.74, "charge": -0.01, "angle_from_the_leaving_atom": 91}, {"atoms": "Si2–F5", "group": "F", "length_ang": 1.868, "bond_order": 0.3, "charge": -0.67, "hydrogen_bonds_accepted": 1, "angle_from_the_leaving_atom": 92}, {"atoms": "Si2–H13", "group": "H", "length_ang": 1.49, "bond_order": 0.9, "charge": -0.15, "angle_from_the_leaving_atom": 121}]}, {"point": "held point 1", "what": "No lower saddle was found for this part, in which Si2–Ge4 breaks. In its place this is the structure relaxed with Si2–Ge4 held apart, from which DFT falls to the bonded side when it's let go.", "force_left_on_that_bond_eV_per_ang": 0.06, "free_energy_at_25_C_kJ_per_mol": {"ωB97M-V": 98.5, "PBE0-D3(BJ)": 110.2, "r²SCAN-D4": 99.1, "LC-ωPBE-D3(BJ)": 124.6, "ωB97M-V in C-PCM": 92.6}, "energy_without_thermal_terms_by_ωB97M-V_kJ_per_mol": 35.2, "centre": "Si2", "centre's_charge": 0.79, "centre's_neighbours": [{"atoms": "Si2–Ge4", "group": "GeH₃, which leaves", "length_ang": 3.908, "bond_order": 0.03, "charge": -0.41}, {"atoms": "Si2–Ge1", "group": "GeH₃", "length_ang": 2.395, "bond_order": 0.97, "charge": 0.2, "angle_from_the_leaving_atom": 87}, {"atoms": "Si2–Ge3", "group": "GeH₃", "length_ang": 2.395, "bond_order": 0.97, "charge": 0.2, "angle_from_the_leaving_atom": 84}, {"atoms": "Si2–F6", "group": "F", "length_ang": 1.656, "bond_order": 0.59, "charge": -0.6, "hydrogen_bonds_accepted": 0, "angle_from_the_leaving_atom": 158}, {"atoms": "Si2–H13", "group": "H", "length_ang": 1.485, "bond_order": 0.92, "charge": -0.15, "angle_from_the_leaving_atom": 54}]}, {"point": "intermediate 2", "what": "an intermediate with the bond broken and a new group on the centre", "molecules": "Ge₂SiH₇F + GeH₃⁻ + HF + 3 H₂O", "free_energy_at_25_C_kJ_per_mol": {"ωB97M-V": 90.9, "PBE0-D3(BJ)": 104.8, "r²SCAN-D4": 92.8, "LC-ωPBE-D3(BJ)": 120.4, "ωB97M-V in C-PCM": 86.8}, "energy_without_thermal_terms_by_ωB97M-V_kJ_per_mol": 27.6, "centre": "Si2", "centre's_charge": 0.8, "centre's_neighbours": [{"atoms": "Si2–Ge4", "group": "GeH₃, which leaves", "length_ang": 4.207, "bond_order": 0, "charge": -0.39}, {"atoms": "Si2–Ge1", "group": "GeH₃", "length_ang": 2.391, "bond_order": 0.97, "charge": 0.21, "angle_from_the_leaving_atom": 77}, {"atoms": "Si2–Ge3", "group": "GeH₃", "length_ang": 2.393, "bond_order": 0.96, "charge": 0.22, "angle_from_the_leaving_atom": 160}, {"atoms": "Si2–F6", "group": "F", "length_ang": 1.66, "bond_order": 0.57, "charge": -0.61, "hydrogen_bonds_accepted": 0, "angle_from_the_leaving_atom": 86}, {"atoms": "Si2–H13", "group": "H", "length_ang": 1.478, "bond_order": 0.92, "charge": -0.15, "angle_from_the_leaving_atom": 48}]}, {"point": "saddle 2", "what": "Between the two ends of its descents, Si2–F5 forms and H25 moves from F5 to O9.", "unstable_mode_per_cm": "111i", "that_mode_mostly_changes": ["Si2–F5", "F5–H25", "O9–H25"], "free_energy_at_25_C_kJ_per_mol": {"ωB97M-V": 96.9, "PBE0-D3(BJ)": 110.6, "r²SCAN-D4": 96.6, "LC-ωPBE-D3(BJ)": 125.9, "ωB97M-V in C-PCM": 92.4}, "energy_without_thermal_terms_by_ωB97M-V_kJ_per_mol": 33.2, "centre": "Si2", "centre's_charge": 0.81, "centre's_neighbours": [{"atoms": "Si2–Ge4", "group": "GeH₃, which leaves", "length_ang": 4.349, "bond_order": 0, "charge": -0.38}, {"atoms": "Si2–Ge1", "group": "GeH₃", "length_ang": 2.384, "bond_order": 0.96, "charge": 0.2, "angle_from_the_leaving_atom": 74}, {"atoms": "Si2–Ge3", "group": "GeH₃", "length_ang": 2.387, "bond_order": 0.96, "charge": 0.21, "angle_from_the_leaving_atom": 164}, {"atoms": "Si2–F5", "group": "F", "length_ang": 2.365, "bond_order": 0.14, "charge": -0.63, "hydrogen_bonds_accepted": 1, "angle_from_the_leaving_atom": 93}, {"atoms": "Si2–F6", "group": "F", "length_ang": 1.683, "bond_order": 0.53, "charge": -0.63, "hydrogen_bonds_accepted": 0, "angle_from_the_leaving_atom": 86}, {"atoms": "Si2–H13", "group": "H", "length_ang": 1.476, "bond_order": 0.92, "charge": -0.15, "angle_from_the_leaving_atom": 49}], "other_changing_bonds": [{"atoms": "F5–H25", "length_ang": 1.22, "bond_order": 0.34}, {"atoms": "O9–H25", "length_ang": 1.136, "bond_order": 0.49}]}, {"point": "intermediate 3", "what": "an intermediate with the bond broken and a new group on the centre", "molecules": "Ge₂SiH₇F₂⁻ + GeH₃⁻ + H₃O⁺ + 2 H₂O", "free_energy_at_25_C_kJ_per_mol": {"ωB97M-V": 93.0, "PBE0-D3(BJ)": 104.6, "r²SCAN-D4": 91.9, "LC-ωPBE-D3(BJ)": 122.5, "ωB97M-V in C-PCM": 98.0}, "energy_without_thermal_terms_by_ωB97M-V_kJ_per_mol": 22.4, "centre": "Si2", "centre's_charge": 0.89, "centre's_neighbours": [{"atoms": "Si2–Ge4", "group": "GeH₃, which leaves", "length_ang": 6.488, "bond_order": 0, "charge": -0.38}, {"atoms": "Si2–Ge1", "group": "GeH₃", "length_ang": 2.4, "bond_order": 0.94, "charge": 0.17, "angle_from_the_leaving_atom": 36}, {"atoms": "Si2–Ge3", "group": "GeH₃", "length_ang": 2.398, "bond_order": 0.94, "charge": 0.17, "angle_from_the_leaving_atom": 87}, {"atoms": "Si2–F5", "group": "F", "length_ang": 1.896, "bond_order": 0.33, "charge": -0.64, "hydrogen_bonds_accepted": 1, "angle_from_the_leaving_atom": 71}, {"atoms": "Si2–F6", "group": "F", "length_ang": 1.753, "bond_order": 0.44, "charge": -0.68, "hydrogen_bonds_accepted": 0, "angle_from_the_leaving_atom": 111}, {"atoms": "Si2–H13", "group": "H", "length_ang": 1.484, "bond_order": 0.91, "charge": -0.17, "angle_from_the_leaving_atom": 144}]}, {"point": "saddle 3", "what": "Between the two ends of its descents, H23 moves from O9 to O8 and H24 moves from O8 to Ge4.", "unstable_mode_per_cm": "93i", "that_mode_mostly_changes": ["Ge4–H24", "O9–H23", "O8–H24"], "free_energy_at_25_C_kJ_per_mol": {"ωB97M-V": 98.1, "PBE0-D3(BJ)": 108.0, "r²SCAN-D4": 92.8, "LC-ωPBE-D3(BJ)": 124.3, "ωB97M-V in C-PCM": 101.5}, "energy_without_thermal_terms_by_ωB97M-V_kJ_per_mol": 30.4, "centre": "Si2", "centre's_charge": 0.91, "centre's_neighbours": [{"atoms": "Si2–Ge4", "group": "GeH₃, which leaves", "length_ang": 6.194, "bond_order": 0, "charge": -0.28}, {"atoms": "Si2–Ge1", "group": "GeH₃", "length_ang": 2.401, "bond_order": 0.93, "charge": 0.16, "angle_from_the_leaving_atom": 42}, {"atoms": "Si2–Ge3", "group": "GeH₃", "length_ang": 2.4, "bond_order": 0.93, "charge": 0.17, "angle_from_the_leaving_atom": 78}, {"atoms": "Si2–F5", "group": "F", "length_ang": 1.839, "bond_order": 0.36, "charge": -0.65, "hydrogen_bonds_accepted": 1, "angle_from_the_leaving_atom": 78}, {"atoms": "Si2–F6", "group": "F", "length_ang": 1.769, "bond_order": 0.42, "charge": -0.68, "hydrogen_bonds_accepted": 0, "angle_from_the_leaving_atom": 103}, {"atoms": "Si2–H13", "group": "H", "length_ang": 1.487, "bond_order": 0.9, "charge": -0.18, "angle_from_the_leaving_atom": 157}], "other_changing_bonds": [{"atoms": "Ge4–H24", "length_ang": 2.06, "bond_order": 0.33}, {"atoms": "O8–H23", "length_ang": 1.08, "bond_order": 0.57}, {"atoms": "O8–H24", "length_ang": 1.09, "bond_order": 0.56}, {"atoms": "O9–H23", "length_ang": 1.402, "bond_order": 0.27}]}, {"point": "the products' complex", "molecules": "Ge₂SiH₇F₂⁻ + GeH₄ + 3 H₂O", "free_energy_at_25_C_kJ_per_mol": {"ωB97M-V": -28.6, "PBE0-D3(BJ)": 1.8, "r²SCAN-D4": -15.5, "LC-ωPBE-D3(BJ)": -10.8, "ωB97M-V in C-PCM": -31.5}, "energy_without_thermal_terms_by_ωB97M-V_kJ_per_mol": -92.5, "centre": "Si2", "centre's_charge": 0.88, "centre's_neighbours": [{"atoms": "Si2–Ge4", "group": "GeH₄, which leaves", "length_ang": 4.382, "bond_order": 0, "charge": 0.39}, {"atoms": "Si2–Ge1", "group": "GeH₃", "length_ang": 2.399, "bond_order": 0.94, "charge": 0.16}, {"atoms": "Si2–Ge3", "group": "GeH₃", "length_ang": 2.396, "bond_order": 0.94, "charge": 0.17}, {"atoms": "Si2–F5", "group": "F", "length_ang": 1.906, "bond_order": 0.33, "charge": -0.63, "hydrogen_bonds_accepted": 2}, {"atoms": "Si2–F6", "group": "F", "length_ang": 1.745, "bond_order": 0.44, "charge": -0.67, "hydrogen_bonds_accepted": 0}, {"atoms": "Si2–H13", "group": "H", "length_ang": 1.486, "bond_order": 0.91, "charge": -0.17}]}], "barrier": {"at_25_C_kJ_per_mol": {"ωB97M-V": 98.5, "PBE0-D3(BJ)": 110.6, "r²SCAN-D4": 99.1, "LC-ωPBE-D3(BJ)": 125.9, "ωB97M-V in C-PCM": 101.5}, "range_over_the_methods_kJ_per_mol": 27.4, "that_range_as_percent_of_ωB97M-V's_barrier": 28, "by_ωB97M-V_it_runs": "from the separate reactants to held point 1", "its_parts_by_ωB97M-V_kJ_per_mol": {"energy_in_a_vacuum": -6.6, "the_continuum": 41.9, "zero_point_energy": 2.5, "thermal_enthalpy": -3.0, "minus_T_times_entropy": 63.8}, "the_same_rise_by_the_structures'_B3LYP-D4_kJ_per_mol": 120.0}, "rates": [{"celsius": 25, "barrier_by_ωB97M-V_kJ_per_mol": 98.5, "log10_of_the_rate_per_second_with_1_mol_per_L_of_etchant": {"ωB97M-V": -4.5, "PBE0-D3(BJ)": -6.6, "r²SCAN-D4": -4.6, "LC-ωPBE-D3(BJ)": -9.3, "ωB97M-V in C-PCM": -5.0}, "log10_of_the_dilute_rate_constant_from_the_separate_reactants_by_ωB97M-V_L_per_mol_s": -4.5}, {"celsius": 80, "barrier_by_ωB97M-V_kJ_per_mol": 110.4, "log10_of_the_rate_per_second_with_1_mol_per_L_of_etchant": {"ωB97M-V": -3.5, "PBE0-D3(BJ)": -5.2, "r²SCAN-D4": -3.4, "LC-ωPBE-D3(BJ)": -7.5, "ωB97M-V in C-PCM": -4.0}}], "net_reaction": {"about": "That bond's reaction with the neutral reagent, between separate molecules in the continuum with no explicit water, each at 1 mol/L but for water, which is pure. Against eight measured equilibria, ωB97M-V's net reactions are 28 kJ/mol (109%) too favourable for the four in which HF replaces a borate's OH, and 6 (47%) off on average for the rest. Against the NBS tables (Wagman et al., J. Phys. Chem. Ref. Data 11, Suppl. 2, 1982), ωB97M-V in SMD hydrates a lone HF 14 kJ/mol (43%) too weakly, and a water 4 kJ/mol (16%) too strongly, which by itself makes the side with HF too high.", "smiles": "F + [GeH3][SiH]([GeH3])[GeH3] >> F[SiH]([GeH3])[GeH3] + [GeH4]", "free_energy_at_25_C_kJ_per_mol": {"ωB97M-V": -82.4, "PBE0-D3(BJ)": -62.7, "r²SCAN-D4": -78.5, "LC-ωPBE-D3(BJ)": -71.2, "CCSD(T)": -75.9, "ωB97M-V in C-PCM": -81.9}, "energy_without_thermal_terms_by_ωB97M-V_kJ_per_mol": -71.8}, "other_saddles_or_held_points": {"about": "These are the structures' own B3LYP-D4 energies, with no thermal terms, above the reactants' complex. None is on the paths above.", "list": [{"between": ["the reactants' complex", "intermediate 2"], "is_a_saddle": true, "energy_kJ_per_mol": 93.6, "changing_bonds_ang": ["Si–Ge 3.08"]}, {"between": ["the products' complex", "intermediate 1"], "is_a_saddle": true, "energy_kJ_per_mol": 94.1, "changing_bonds_ang": ["Si–Ge 2.94", "Ge–H 2.34", "F–H 0.96"]}, {"between": ["the products' complex", "intermediate 2"], "is_a_saddle": true, "energy_kJ_per_mol": 126.3, "changing_bonds_ang": ["Ge–H 3.73", "F–H 0.94"]}]}, "starts_in_the_search": 9168, "doubts": ["Some of these results are doubtful; see the notes after them."], "series": ["Si–GeH₃, with H or GeH₃ on the centre, in which what changes is the number of GeH₃ groups on the centre", "SiH–GeH₃, with SiH₃ or GeH₃ on the centre, in which what changes is the number of GeH₃ groups on the centre", "MH with three M′H₃ groups, one of which leaves, in which what changes is the elements M and M′", "SiH(GeH₃)₂–GeH₃ with each etchant"], "structures_ang": {"the separate cluster": ["Ge -1.909 -0.690 0.993", "Si -0.333 0.466 -0.381", "Ge 1.278 1.575 0.994", "Ge 0.770 -1.084 -1.828", "H -2.629 0.277 1.957", "H -1.181 -1.755 1.840", "H -2.979 -1.405 0.141", "H -1.051 1.481 -1.202", "H 0.602 2.580 1.951", "H 2.040 0.540 1.848", "H 2.310 2.343 0.141", "H 1.814 -0.373 -2.716", "H 1.503 -2.151 -0.988", "H -0.236 -1.806 -2.750"], "the reactants' complex": ["Ge -2.416 0.906 0.322", "Si -0.802 -0.396 -0.867", "Ge -1.346 -0.455 -3.192", "Ge -0.775 -2.611 0.029", "F 3.446 -0.479 -0.267", "F 2.415 -1.403 1.550", "O 0.843 2.604 1.470", "O 0.616 0.158 2.688", "O 2.829 2.180 -0.474", "H -3.843 0.577 -0.165", "H -2.352 0.618 1.837", "H -2.174 2.418 0.115", "H 0.538 0.221 -0.698", "H -0.332 -1.308 -3.985", "H -2.747 -1.070 -3.392", "H -1.356 0.964 -3.801", "H -2.086 -3.339 -0.340", "H -0.665 -2.588 1.568", "H 0.402 -3.437 -0.530", "H 2.940 -0.936 0.618", "H 0.707 1.720 1.896", "H 0.000 2.803 1.035", "H -0.258 -0.238 2.549", "H 1.256 -0.459 2.250", "H 2.123 2.327 0.195", "H 3.038 1.224 -0.409"], "saddle 1": ["Ge -1.230 0.937 -1.032", "Si -1.730 -0.964 0.324", "Ge -2.607 -2.346 -1.532", "Ge 0.048 -2.455 0.885", "F -1.120 0.222 2.012", "F 1.411 3.314 1.610", "O 1.222 1.009 2.040", "O 2.390 2.886 -0.826", "O 2.403 0.206 -0.226", "H -0.152 0.549 -2.072", "H -2.481 1.361 -1.842", "H -0.725 2.186 -0.281", "H -2.985 -0.991 1.116", "H -3.056 -3.780 -1.111", "H -3.872 -1.751 -2.226", "H -1.620 -2.598 -2.712", "H 0.941 -2.031 2.072", "H 0.968 -2.634 -0.347", "H -0.514 -3.860 1.213", "H 1.285 2.147 1.855", "H 0.239 0.696 2.038", "H 1.649 0.594 1.236", "H 3.272 3.282 -0.888", "H 2.049 3.146 0.067", "H 2.439 1.132 -0.573", "H 1.773 -0.258 -0.800"], "intermediate 1": ["Ge -1.233 0.925 -1.017", "Si -1.712 -0.895 0.463", "Ge -2.563 -2.295 -1.496", "Ge 0.029 -2.485 0.873", "F -1.211 0.116 1.952", "F 1.376 3.347 1.639", "O 1.246 1.018 2.092", "O 2.386 2.876 -0.881", "O 2.421 0.202 -0.198", "H -0.156 0.492 -2.042", "H -2.480 1.314 -1.850", "H -0.722 2.224 -0.348", "H -3.051 -1.036 1.100", "H -3.045 -3.741 -1.120", "H -3.830 -1.714 -2.215", "H -1.607 -2.579 -2.706", "H 0.964 -2.176 2.069", "H 0.930 -2.602 -0.382", "H -0.548 -3.902 1.115", "H 1.289 2.312 1.866", "H 0.306 0.696 2.073", "H 1.676 0.610 1.291", "H 3.267 3.273 -0.960", "H 2.048 3.177 -0.009", "H 2.444 1.119 -0.566", "H 1.776 -0.275 -0.744"], "held point 1": ["Ge -0.423 1.821 2.271", "Si -1.171 -0.451 2.157", "Ge 0.038 -2.035 0.827", "Ge -2.872 0.476 -1.238", "F 1.280 -0.328 -3.259", "F -1.039 -1.013 3.708", "O 3.177 -1.225 -1.467", "O 0.376 1.237 -1.704", "O 2.160 0.679 0.259", "H 0.968 1.882 2.932", "H -0.362 2.500 0.895", "H -1.408 2.610 3.163", "H -2.626 -0.516 1.866", "H 0.133 -1.621 -0.646", "H -0.696 -3.392 0.911", "H 1.457 -2.225 1.397", "H -3.671 0.748 -2.600", "H -3.404 -1.023 -1.068", "H -3.994 1.120 -0.296", "H 0.847 0.362 -2.589", "H 2.898 -2.087 -1.120", "H 2.530 -1.021 -2.176", "H 0.936 1.103 -0.892", "H -0.568 1.005 -1.456", "H 2.799 1.391 0.410", "H 2.636 0.006 -0.286"], "intermediate 2": ["Ge -1.372 -2.056 -0.676", "Si 0.090 -0.489 -1.737", "Ge 2.019 -1.458 -2.769", "Ge -2.248 1.948 0.773", "F 1.580 -1.511 0.312", "F -0.781 0.174 -2.985", "O 1.415 2.600 1.065", "O -0.992 -0.052 3.186", "O 1.473 0.078 2.085", "H -0.814 -3.487 -0.826", "H -2.768 -2.023 -1.339", "H -1.545 -1.763 0.825", "H 0.428 0.676 -0.893", "H 2.139 -2.956 -2.425", "H 3.314 -0.754 -2.312", "H 1.932 -1.333 -4.308", "H -2.568 1.247 -0.631", "H -1.129 2.925 0.145", "H -3.415 3.038 0.640", "H -1.461 0.548 2.540", "H 0.497 2.708 0.742", "H 1.490 0.995 1.702", "H 0.581 0.001 2.524", "H -1.362 -0.931 3.001", "H 1.531 -0.807 1.091", "H 1.964 2.682 0.270"], "saddle 2": ["Ge -1.887 -1.276 -0.869", "Si -0.302 0.114 -1.983", "Ge 0.850 -0.862 -3.831", "Ge -1.260 2.173 1.726", "F 1.116 -1.444 -0.908", "F -1.285 1.257 -2.733", "O 2.054 1.887 1.197", "O -0.008 -1.130 3.003", "O 1.886 -0.732 1.201", "H -3.337 -0.779 -1.080", "H -1.632 -1.354 0.647", "H -1.812 -2.715 -1.429", "H 0.515 1.002 -1.132", "H 0.610 -2.386 -3.890", "H 2.375 -0.637 -3.731", "H 0.383 -0.270 -5.183", "H -2.264 1.826 0.529", "H -2.264 3.190 2.449", "H -1.739 0.918 2.620", "H 0.332 -1.030 3.907", "H 2.526 2.228 1.974", "H 2.001 0.272 1.190", "H 1.176 -0.913 1.891", "H -0.634 -0.384 2.887", "H 1.507 -1.071 0.185", "H 1.094 2.115 1.362"], "intermediate 3": ["Ge 0.745 -1.920 -0.735", "Si 2.537 -0.411 -1.260", "Ge 2.007 1.839 -1.902", "Ge -3.528 -0.819 1.010", "F 2.512 0.136 0.556", "F 2.607 -0.919 -2.936", "O -1.205 1.954 0.084", "O -0.691 -1.041 2.767", "O 0.484 0.983 1.765", "H 0.580 -3.048 -1.784", "H -0.614 -1.184 -0.668", "H 0.923 -2.611 0.640", "H 3.945 -0.808 -1.014", "H 0.538 1.930 -2.398", "H 2.872 2.336 -3.087", "H 2.141 2.883 -0.768", "H -5.044 -0.473 1.389", "H -3.912 -1.855 -0.146", "H -3.397 0.421 -0.012", "H -0.245 -1.831 2.416", "H -0.844 1.943 -0.819", "H -0.169 1.369 1.075", "H 0.022 0.153 2.186", "H -1.589 -1.041 2.315", "H 1.309 0.654 1.270", "H -1.986 1.359 0.054"], "saddle 3": ["Ge 0.340 -1.309 -1.750", "Si -0.801 0.595 -2.667", "Ge -2.413 1.761 -1.325", "Ge 0.215 -1.880 2.920", "F 0.529 1.673 -1.997", "F -2.085 -0.426 -3.327", "O 2.955 -0.305 0.901", "O -0.748 0.963 1.977", "O 1.152 1.725 0.577", "H 1.885 -1.191 -1.832", "H -0.034 -2.642 -2.447", "H 0.012 -1.503 -0.250", "H -0.452 1.095 -4.023", "H -3.732 2.063 -2.080", "H -1.918 3.101 -0.725", "H -2.841 0.893 -0.106", "H -0.429 -3.219 2.364", "H 0.380 -2.349 4.429", "H 1.712 -2.217 2.474", "H -1.539 0.841 1.416", "H 2.494 -0.950 1.474", "H 0.919 1.726 -0.385", "H 0.053 1.305 1.339", "H -0.464 -0.027 2.332", "H 1.836 1.013 0.682", "H 2.977 -0.737 0.031"], "the products' complex": ["Ge -1.018 1.336 0.370", "Si -1.196 -1.046 0.142", "Ge 0.634 -2.446 0.795", "Ge -0.164 -0.113 4.297", "F -0.252 -0.851 -1.502", "F -2.088 -1.258 1.627", "O 0.986 2.184 -3.773", "O -1.217 0.401 -3.746", "O 2.005 0.586 -1.773", "H -1.837 1.919 1.548", "H -1.482 2.080 -0.907", "H 0.450 1.775 0.601", "H -2.300 -1.612 -0.676", "H 1.958 -1.644 0.857", "H 0.880 -3.578 -0.237", "H 0.468 -3.133 2.172", "H 0.612 0.038 2.980", "H -1.459 0.714 4.237", "H 0.707 0.397 5.462", "H 1.210 0.019 -1.637", "H -0.501 1.064 -3.854", "H 1.556 2.096 -4.552", "H -0.506 -1.593 4.534", "H -0.948 -0.090 -2.942", "H 2.071 1.101 -0.954", "H 1.433 1.654 -3.068"]}, "notes_on_the_results": {"doubts": ["The highest point of the climb is held point 1, and no saddle, so the barrier is only a rough one."]}, "run_times": ["search by a learned potential (OrbMol-v2) plus a model of solvation (26 atoms): 943 s on 32 vCPUs (Intel Xeon).", "convergence of saddles, with the descents to their ends, by B3LYP-D4 in C-PCM water, in PySCF, 7 runs (26 atoms): 531 to 1,582 s each on 8 vCPUs (AMD EPYC, Intel Xeon).", "relaxation of the lowest candidates by B3LYP-D4 in C-PCM water, in PySCF, 5 runs (26 atoms): 338 to 770 s each on 8 vCPUs (AMD EPYC, Intel Xeon).", "vibrations by B3LYP-D4 in C-PCM water, in PySCF, 9 runs (26 atoms): 520 to 688 s each on 32 vCPUs (AMD EPYC, Intel Xeon).", "search by a learned potential (OrbMol-v2) plus a model of solvation, 3 runs (11 to 14 atoms): 18 to 333 s each on 16 vCPUs (AMD EPYC, Intel Xeon).", "relaxation of the lowest candidates by B3LYP-D4 in C-PCM water, in PySCF, 5 runs (2 to 14 atoms): 12 to 132 s each on 4 vCPUs (AMD EPYC).", "vibrations by B3LYP-D4 in C-PCM water, in PySCF (14 atoms): 179 s on 16 vCPUs (AMD EPYC).", "vibrations by B3LYP-D4 in C-PCM water, in PySCF, 4 runs (2 to 12 atoms): 7 to 245 s each on 4 vCPUs (AMD EPYC).", "search by a learned potential (OrbMol-v2) plus a model of solvation, 2 runs (2 to 5 atoms): 11 to 15 s each on 4 vCPUs (AMD EPYC).", "def2-TZVPD single points in PySCF, in four functionals in SMD water, and in ωB97M-V also in C-PCM and a vacuum, 14 runs (2 to 26 atoms): 11 to 1,544 s each on 4 vCPUs (AMD EPYC, Intel Xeon)."]}